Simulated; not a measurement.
{"formula": "SrBiO3", "space_group": "P2_1/c", "property": "effective masses", "method": {"name": "r²SCAN without spin–orbit coupling or phonons, as the bare bands' conductivity masses, averaged over each edge's carriers at 300 K", "program": "The DFT code and BoltzTraP2 26.3.1", "known_error": "In our tests against HSE06 with spin–orbit coupling, r²SCAN's mean masses were 8% off for the electrons of 12 semiconductors and 13% off for the holes of nine, which were mostly too light."}, "notes": ["A carrier's mass is the harmonic mean over directions.", "The distance to the next band is the least at one k-point, among the states within 0.1 eV of the edge.", "Spin–orbit coupling on its heavy atoms can change the masses markedly.", "Coordinates of k are in the reciprocal axes of the conventional cell.", "The remaining notes are on the crystal's structure and ground state.", "With spin–orbit coupling a gap in r²SCAN is usually too narrow, so it needn't be nearer the real one than the gap without."], "caution": "Some of these results are doubtful; see the notes after them.", "structure": {"cell": {"a": 5.948, "b": 6.128, "c": 10.362, "beta": 124.94}, "sites": [["Sr", "4e", 0.2365, 0.0502, 0.7507], ["Bi", "2a", 0, 0, 0], ["Bi", "2d", 0.5, 0, 0.5], ["O", "4e", 0.1298, 0.2154, 0.4413], ["O", "4e", 0.2344, 0.6932, 0.4476], ["O", "4e", 0.3419, 0.0417, 0.2376]], "relaxed_in": "r²SCAN", "starting_structure": "a measured one from the Crystallography Open Database"}, "values": {"electron_mass_mₑ": 0.39, "electron_masses_by_direction_mₑ": {"at 22° from c": 0.25, "along b": 0.47, "at 22° from the normal to the bc plane": 0.65}, "electron_density_of_states_mass_mₑ": 0.44, "effective_density_of_conduction_states_at_300_K_per_cm3": 7.4e+18, "conduction_bottom_at": "zone-boundary point k = (0.5, 0, 0)", "distance_to_the_next_conduction_band_eV": 0.02, "hole_mass_mₑ": 1.0, "hole_masses_by_direction_mₑ": {"along b": 0.61, "along a": 0.82, "normal to the ab plane": 8.7}, "hole_density_of_states_mass_mₑ": 3.8, "effective_density_of_valence_states_at_300_K_per_cm3": 1.9e+20, "valence_top_at": "zone-boundary point k = (0.5, 0.5, 0)", "distance_to_the_next_valence_band_eV": 0.0}, "ground_state": {"method": "r²SCAN", "program": "dft", "energy_above_hull_meV_per_atom": 0, "magnetic_order": "none"}, "notes_on_the_results": {"notes": ["Two bands meet at the valence top.", "HSE06 puts the valence top at zone-boundary point k = (0.5, 0.5, −0.5), so the holes' masses may differ from these.", "The remaining notes are on the crystal's structure and ground state.", "Learned potentials relaxed some other structures of this formula and put them higher, and DFT didn't calculate them, so one may still be lower.", "At its size, the gap in r²SCAN is typically 20 to 40% too narrow, by our tests, and can be under half the real one."]}, "run_times": {"this_property": ["r²SCAN single point with band energies, 6 runs (20 atoms, 72 k-points): from 12 s (bands at 63 k-points) to 56 s (bands at 320 k-points) on 16 vCPUs, summing to 3.8 min.", "r²SCAN single point with band energies (20 atoms, 72 k-points, bands at 1 k-point): 18 s on 4 vCPUs (AMD EPYC).", "BoltzTraP2, band interpolation and Boltzmann transport (20 atoms, 4 bands, 746 irreducible k-points): 42 s on 4 vCPUs (Intel Xeon).", "Together these used 65 vCPU-minutes."]}}